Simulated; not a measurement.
{"material": "amorphous Ge₄₂Si₁₄Te₂₇Se₁₇", "nominal_atomic_percent": {"Ge": 42.0, "Se": 17.0, "Si": 14.0, "Te": 27.0}, "how_its_cells_were_made": "A learned potential (a NEP) cooled 6 melts of about 100 atoms (starting temperature 1200 K) at 0.7 K/ps, under 0.3 GPa, and another, PET-MAD, annealed them. VASP, in r²SCAN+rVV10 without spin, then relaxed each glass's atoms and volume at 0 K. The melts were cooled under a load, which was chosen to bring six trial glasses near their measured densities. So fast a quench leaves more disorder than a real glass has, and the composition may really crystallise or unmix.", "cell": "Number 3 of 6. One cell's values scatter about the glass's.", "atoms_in_the_cell": {"Ge": 42, "Se": 17, "Si": 14, "Te": 27}, "structure": {"method": "A learned potential's quench, last relaxed in r²SCAN+rVV10 by our DFT code.", "cubic_cell_side_angstrom": 14.337, "positions_angstrom": {"Ge": [[3.21, 1.48, 13.65], [10.75, 11.95, 4.55], [10.72, 13.2, 8.63], [8.49, 11.05, 4.55], [14.29, 12.52, 3.94], [0.1, 14.03, 12.1], [2.38, 3.88, 13.54], [11.74, 7.23, 5.67], [4.23, 2.19, 6.52], [10.88, 13.51, 2.58], [11.79, 1.27, 3.68], [0.54, 8.45, 2.32], [10.51, 8.01, 2.21], [4.36, 8.4, 9.96], [6.74, 8.29, 2.53], [12.07, 13.89, 12.81], [4.18, 3.4, 4.27], [1.12, 8.35, 4.73], [13.23, 14.26, 5.34], [12.66, 10.63, 3.8], [1.7, 13.85, 14.06], [1.8, 13.05, 7.54], [10.78, 12.43, 11.11], [3.36, 9.64, 4.83], [9.22, 7.39, 5.51], [12.58, 9.26, 1.78], [11.0, 10.14, 12.23], [12.57, 10.61, 14.1], [0.25, 10.22, 12.8], [6.52, 2.0, 9.44], [12.38, 12.88, 0.7], [5.25, 5.31, 7.07], [11.87, 4.15, 0.8], [0.65, 1.39, 10.32], [13.22, 2.2, 14.13], [6.38, 13.78, 9.67], [7.6, 10.98, 6.92], [0.2, 13.59, 1.71], [14.04, 7.58, 8.64], [4.39, 3.01, 10.18], [5.23, 11.11, 8.0], [8.55, 7.43, 7.85]], "Se": [[8.3, 5.31, 4.71], [1.49, 7.31, 10.35], [13.31, 5.33, 2.39], [8.57, 13.47, 11.52], [7.2, 6.63, 0.86], [10.0, 3.23, 2.1], [1.7, 10.55, 1.97], [6.0, 13.87, 3.93], [6.29, 3.2, 3.11], [2.81, 5.36, 1.59], [3.18, 1.64, 2.89], [14.26, 6.58, 13.72], [10.7, 1.52, 13.16], [3.42, 12.19, 13.6], [3.38, 8.37, 13.87], [13.63, 5.16, 8.54], [1.57, 6.01, 5.29]], "Si": [[13.26, 9.1, 5.54], [5.37, 1.21, 2.42], [11.56, 6.27, 3.48], [10.29, 4.45, 4.0], [11.96, 12.63, 6.58], [9.31, 7.33, 0.26], [7.21, 12.24, 2.87], [8.77, 8.85, 3.69], [0.04, 8.02, 11.93], [3.31, 5.66, 3.85], [2.21, 10.36, 14.11], [1.74, 7.2, 0.68], [9.51, 1.23, 11.23], [11.81, 5.37, 7.19]], "Te": [[9.38, 9.82, 8.47], [14.17, 1.79, 2.44], [3.28, 0.79, 11.03], [11.62, 3.21, 5.78], [5.72, 10.71, 10.5], [6.82, 3.05, 7.04], [12.08, 8.05, 10.81], [0.83, 1.09, 6.62], [3.25, 9.45, 7.6], [8.26, 13.5, 7.6], [5.69, 0.79, 14.3], [8.7, 9.16, 12.94], [13.3, 10.64, 7.52], [7.87, 3.08, 11.37], [9.87, 5.46, 8.82], [0.25, 11.79, 10.76], [5.71, 10.55, 1.68], [0.19, 3.48, 11.98], [5.27, 7.2, 4.49], [2.32, 12.28, 4.96], [6.38, 6.7, 9.19], [4.39, 4.78, 12.03], [3.07, 4.06, 8.18], [11.08, 1.38, 9.25], [4.57, 13.66, 7.43], [10.57, 5.56, 13.33], [8.7, 13.27, 1.15]]}}, "density": {"method": "The volume that VASP's r²SCAN+rVV10 gave after the learned potential's quench.", "known_error": "It was about 4% under the measured density in 32 chalcogenide glasses and films.", "g_per_cm3": 4.64}, "thermal_conductivity": {"method": "Calculated by the harmonic theory of Allen and Feldman, in r²SCAN+rVV10 without spin, by our plane-wave PAW DFT code. That relaxed the cell's atoms again at its volume, to 0.003 eV/Å, and found its force constants by perturbation theory, at 300 eV and Γ. They were interpolated to 4×4×4 wavevectors, with the long-ranged forces of the Born charges. A mode's diffusivity sums its couplings to the others by the heat flux, and we gave that sum's delta function a Gaussian's standard deviation of 0.45 meV, which is four spacings of the lower half of the modes. The modes have Bose–Einstein statistics, and the structure is frozen at every temperature. Anharmonicity, the long free paths of sound waves, any electrons' heat and a film's interfaces are left out.", "known_error": "It usually reads low, and it failed its check on changes. For about 35 chalcogenide glasses and films at room temperature, it gave a median of about 0.75 of the measured value, and 0.6 to 1.15 for eight in ten. Most bulk selenides read about 0.7, as did Ge₂Sb₂Te₅, the best-measured film, while one laboratory's films and two Te-rich glasses mostly read high. It followed the changes among bulk Ge–Ga–Se glasses, but among like tellurides it did worse than assuming none. Other temperatures are unchecked, and many such glasses soften or crystallise below 600 K.", "at_300_k_w_per_m_k": 0.153, "along_x_y_and_z_at_300_k_w_per_m_k": [0.149, 0.161, 0.147], "by_temperature_w_per_m_k": {"100 K": 0.137, "150 K": 0.146, "200 K": 0.15, "250 K": 0.151, "300 K": 0.153, "400 K": 0.154, "500 K": 0.154, "600 K": 0.155}}, "dielectric_response": {"method": "Perturbation theory in r²SCAN+rVV10 by our DFT code, on one shifted k-point, with the ions' part from the harmonic modes at Γ. One soft mode can dominate that part in a cell.", "known_error": "These weren't checked against measurements, and defect levels in a quenched cell's gap can inflate them. In 99 chalcogenide cells the electronic constant was a median 6% above that of a method in VASP, and the static one 9%. In this cell, the program warned that the k-points may be too few for this response.", "electronic_dielectric_constant": 13.2, "static_dielectric_constant": 18.1, "mean_born_charges_e": {"Ge": 1.04, "Se": -1.77, "Si": 1.62, "Te": -1.35}}, "run_times": ["r²SCAN+rVV10 relaxation, perturbation theory with a field and Allen–Feldman sums in our DFT code (100 atoms): 963 s on 16 vCPUs (AMD EPYC)."]}